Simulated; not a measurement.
{"formula": "RuP3", "space_group": "P-1", "property": "point defect", "of": {"defect": "N on P's site", "site": ["P", "2i", 0.1604, 0.7815, 0.3424]}, "method": {"name": "HSE06 supercell at one k-point, with the atoms held where r²SCAN left them after a search in PBEsol, and corrected for its size", "program": "VASP 6.6.1, with our DFT code for the band gap and the permittivities, and pydefect 0.10.1 for the correction", "known_error": "This sort of defect wasn't checked systematically, but donors' levels deeper than 0.1 eV were 0.3 eV from measured ones on average, and anion vacancies' 0.5 eV."}, "notes": ["An electron that might trap itself beside it wasn't sought. Only the nearest neighbours are listed, so longer bonds may be left out.", "The remaining notes are on the crystal's structure and ground state.", "The gap in r²SCAN is typically 20 to 30% too narrow, by our tests."], "caution": "Some of these results are doubtful; see the notes after them.", "values": {"host_band_gap_eV": 1.93, "stable_charges": [0, -1], "further_charges_may_be_stable": true, "transition_levels": [{"charges": "0/-1", "above_valence_band_eV": 1.28, "below_conduction_band_eV": 0.65}]}, "structure": {"cell": {"a": 5.895, "b": 5.953, "c": 8.118, "alpha": 68.66, "beta": 70.26, "gamma": 72.78}, "sites": [["Ru", "2i", 0.2232, 0.3664, 0.0437], ["Ru", "2i", 0.2726, 0.0699, 0.6278], ["P", "2i", 0.1604, 0.7815, 0.3424], ["P", "2i", 0.1774, 0.6619, 0.7658], ["P", "2i", 0.1825, 0.0519, 0.9409], ["P", "2i", 0.3068, 0.4713, 0.5521], ["P", "2i", 0.3297, 0.0814, 0.3195], ["P", "2i", 0.3476, 0.6832, 0.0855]], "relaxed_in": "r²SCAN", "starting_structure": "a calculated one from the Materials Project"}, "ground_state": {"method": "r²SCAN", "program": "our DFT code", "energy_above_hull_meV_per_atom": 0, "magnetic_order": "none"}, "notes_on_the_results": {"notes": ["Charges from +2 to −2 were calculated, in a supercell of 64 atoms whose images lie 9.5 Å apart. There, at one mean-value k-point, away from Γ, VASP relaxed 18 defect structures with PBEsol, and then, with r²SCAN, the best at each charge that the defect held. A relaxation stops, often at its first step in the second functional, once it is predicted to gain under 4 meV more in the first or 8 meV in the second, and that gain is counted. One that runs out of steps may have up to 50 meV left. The size correction (after Kumagai and Oba) uses a static permittivity of 20 to 21 by axis. Of three sites it is on the one that is lowest at a charge of 0, by 0.10 and 1.09 eV in PBEsol. Its other charges were started only there, and on another site its levels may differ. Of the six sites that P has, only three were calculated.", "VASP then ran HSE06 on three of the defect's structures and on the perfect cell, with the atoms held. Those are the states that were stable in r²SCAN or might become so, and the hybrid hasn't tested any other charge. The valence-band top is the perfect cell's highest level, moved by r²SCAN's step from its k-point to the true top, and the gap of 1.9 eV is HSE06's by our DFT code.", "A charge of −2 isn't counted, since its last carriers may belong to the host, and stay near the defect only in so small a cell. But it may be a real state of the defect.", "As the Fermi level rises through the gap, the defect's charge seems to go from 0 to −1, then −2. (0/−1) lies 1.28 eV above the valence-band top and 0.65 eV below the conduction-band bottom. (−1/−2) isn't settled, and came out 1.71 eV above the valence-band top and 0.22 eV below the conduction-band bottom. No positive state was found to be stable in the gap.", "Counting from the valence-band top, the study from r²SCAN's energies, in the same gap, has (0/−1) at 1.41 eV.", "At a charge of 0, it has 3 P at 1.79 to 1.92 Å, where P had 3 P at 2.20 Å and 1 Ru at 2.40 Å (of which 1 Ru is now 2.88 Å away), and lies 0.4 Å off the site. At a charge of −1, with one unpaired electron and 59% of the atoms' spin on one Ru, it has 3 P at 1.77 to 1.85 Å, where P had 3 P at 2.20 Å and 1 Ru at 2.40 Å (of which 1 Ru is now 3.09 Å away), and lies 0.6 Å off the site. At a charge of −2, it has 3 P at 1.76 to 1.83 Å, where P had 3 P at 2.20 Å and 1 Ru at 2.40 Å (of which 1 Ru is now 3.24 Å away), and lies 0.6 Å off the site.", "That near the conduction-band bottom, and at so high a charge, (−1/−2) may not lie in the gap at all, given the error of the correction for the cell's size."]}, "run_times": {"this_property": ["Our DFT code, r²SCAN single point (16 atoms, 48 k-points): 12 s on 4 vCPUs (AMD EPYC).", "Our DFT code, HSE06 single point with band energies (16 atoms, 75 k-points, bands at 5 k-points): 6.0 min on 16 vCPUs (AMD EPYC).", "Our DFT code, r²SCAN single point with band energies (16 atoms, 75 k-points, bands at 4 k-points): 7 s on 16 vCPUs (AMD EPYC).", "Our DFT code, r²SCAN DFPT Γ-point phonons, permittivity and Born charges with their ground state (16 atoms, 112 k-points, further k-points of its own for the field's response): 2.4 min on 16 vCPUs (AMD EPYC).", "pydefect, finite-size charge corrections, 17 runs: 2 to 3 s each on 4 vCPUs (AMD EPYC), summing to 46 s.", "Its runs, timed or not, include those on the perfect crystal, and the semilocal search for the defect's structures."]}}